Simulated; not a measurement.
{"fragment": "Ni(CH2CHCH2)Cp", "formula": "NiC8H10", "covered_by": "Cl*, 4 in the cell, or 3.8 a nm²", "abbreviations": {"Cp": "cyclopentadienyl, C5H5"}, "face": "δ-Ni₂Si(100)", "about": "Part of a network of reactions for the thermal atomic layer deposition of Ni2Si on itself. The slab was cut from the crystal at rev-vdW-DF2's lattice (a = 5.016, b = 3.715, c = 7.040 Å), and is 6.9 Å thick, with its lowest 44% of atoms held and Ni outermost. In rev-vdW-DF2 it had the lowest surface energy, by only 1 to 3%, of 57 endings of 9 low-index faces that aren't polar, each in its smallest cell, at chemical potentials midway between those of the film's equilibria with its two neighbouring solids. In rev-vdW-DF2's tests of this slab with Cl, CO and an adatom, a finer k-mesh than the energies' moved an energy of adsorption by up to 0.007 eV (0.5%), a wider cell (where the site was the same) by 0.009 eV (0.7%), and more held layers by 0.07 eV (5.0%), where the percentages are of those energies' mean size. The film is taken to be this form of the crystal, though it may grow in another, or be amorphous.", "method": "Plane-wave PAW DFT in our DFT code. rev-vdW-DF2 made the structures and vibrations, from starts that learned potentials proposed, and r²SCAN+rVV10, optB88-vdW and RPBE are single points on those structures. optB88-vdW is close kin to rev-vdW-DF2, so their agreement shows little. RPBE has no dispersion, so it binds large fragments too weakly, to the slab and to each other. A star marks what is adsorbed. Energies are electronic, with no zero-point energy unless they say so. PET-MAD ran with D3 dispersion. The slab is Ni48Si24, with its lowest 32 atoms held, in a cell of 1.05 nm² by 27.5 Å, with a dipole correction. Its k-mesh is 2×2 shifted for structures and 3×3 for energies, which are extrapolated from a Gaussian smearing of 0.2 eV. Each energy had a search for lower electronic states. rev-vdW-DF2's also tested for a magnet, and the other methods have spin only where it found one. In a bond or a structure the slab's atoms are marked (s) and the layer's (l), and z is from the slab's highest atom under the layer alone. Atoms count as bonded within 1.22 times the sum of their covalent radii plus 0.1 Å, and hollows of different stacking aren't told apart. Wavenumbers are with the slab held still, so by the reduced mass the stretch of a bond to one of its atoms is too low, by up to about half where that atom is much the lighter. The layer is held still too, so the stretch of a heavy atom's bond to one of its light atoms can be several times too low. The layer's copies are spectators, and whatever the equation names is added to them. Every structure has that same count, which stay whole on the slab but are arranged anew, and its energy is taken against the layer alone, as its own search arranged it, which needn't be the lowest way. What is added can squeeze the spectators into the rest of a small cell, which can cost more than on a wide face at this coverage. Only a metal atom that is added, bare or in a complex, may bond to spectators, and not if one of its ligands is their like. Any other bond to one counts as another species, and so as another step. Whether such a layer would form, or last at a process's temperature, isn't tested here.", "the_layer_alone_in_rev-vdW-DF2": {"copies_by_their_bonds": {"Cl to 2 Ni": 4}}, "known_errors": ["Against 9 binding energies of H, O and small molecules on Ru, Rh and Ir, derived from measurements, the mean absolute error was 0.33 eV (29% of the mean size) in rev-vdW-DF2, 0.49 (43%) in r²SCAN+rVV10, 0.33 (29%) in optB88-vdW and 0.29 (25%) in RPBE. In rev-vdW-DF2, all of them were too strong. RPBE's error is mostly that of NH₃ and two alkanes, which it binds too weakly or not at all. In rev-vdW-DF2, 7 differences between them of over 0.2 eV (0.61 on average) were 25% off, and 100% had the right sign. So rev-vdW-DF2 missed our pass mark (0.2 eV and 25%, with differences under 50% off and 85% right in sign). Trends between faces are barely tested. No measured case had a halogen, a precursor or a large ligand, or was on Mo or a compound.", "In all 26 whole reactions that were checked against tabulated enthalpies (of metal halides, carbonyls and RuO₄), all four methods put the way from the gaseous precursor to the film too far uphill, by a mean 1.6 to 1.9 eV a molecule (47% to 57% of the mean size). Their spread doesn't show this error, and how it's shared among the steps is unknown.", "That check is of clean faces. Among spectators only two values were checked, water's binding among O on Ru and CO's barrier to burning among O on Rh (with 0.44 of a layer, against the measured 0.5), and the mean absolute error was 0.18 eV (20% of the mean size) in rev-vdW-DF2, 0.33 (37%) in r²SCAN+rVV10, 0.18 (21%) in optB88-vdW and 0.27 (30%) in RPBE. These are too few for a pass.", "A lower arrangement may exist. A fragment that is no step's reactant has seldom had such a start.", "Of 161 random states and tops on covered faces, a search twice as long from another seed found one lower by over 0.1 eV for 29 (18%), by 1.12 eV at most, and only a higher one for 25. It found one for 1 of the 2 that had none.", "In 14 random cases with no spin in the narrower cells, VASP's r²SCAN+rVV10 gave the saddles' heights over their two ends within 0.008 eV of this program's on average (1.0% of their mean size), and 0.04 eV at worst."], "search": "The learned potential PET-MAD relaxed 56 starts, and then 48 changes to the lowest. The starts brought the free molecule down onto the layer or into a hole in it, or took its poses from the clean face, so a lower form may lie behind a barrier. Some were set aside, as it broke up (2 starts). Another learned potential relaxed the lowest again. DFT relaxed 6 of the proposed structures.", "reaction": "Ni(CH2CHCH2)Cp(g) → Ni(CH2CHCH2)(Cp)*", "its_energy_eV": {"covered": {"rev-vdW-DF2": -2.33, "r²SCAN+rVV10": -2.73, "optB88-vdW": -2.3, "RPBE": 0.26, "range": "2.99 eV, 157% of their mean size (0.43 eV without RPBE)", "signs": "differ, but only by RPBE's"}, "clean": {"rev-vdW-DF2": -3.25, "r²SCAN+rVV10": -3.56, "optB88-vdW": -3.1, "RPBE": -1.29}}, "rise_from_the_clean_face_eV": {"rev-vdW-DF2": 0.92, "r²SCAN+rVV10": 0.83, "optB88-vdW": 0.81, "RPBE": 1.56, "range": "0.75 eV, 73% of their mean size (0.11 eV without RPBE)", "signs": "agree"}, "entrance": "PET-MAD pressed the molecule through the layer onto the slab and lifted it off in several ways, and DFT relaxed only the highest point of the lowest one or two, with the height of its centre held and springs that keep its bonds from stretching far, which can raise it. A point whose layer then moved by over 0.8 Å is passed over, so the easiest way in may be lower. It lay 3.0 Å from the slab, and at -0.37 eV against the free molecule in rev-vdW-DF2. So no clear barrier over the gas was seen, but the potential may hide one further in.", "in_rev-vdW-DF2": {"bonded": "Ni to 3 Ni and 2 Si; C to 1 Ni (×5)", "bonded_on_the_clean_face": "Ni to 3 Ni and 2 Si; C to 2 Ni; C to 1 Ni (×5)", "bonds_to_the_slab_Å": {"Ni1–Si(s)": [2.34, 2.4], "Ni1–Ni(s)": [2.62, 2.66, 2.74], "C2–Ni(s)": [2.1], "C5–Ni(s)": [2.12], "C10–Ni(s)": [2.18], "C12–Ni(s)": [2.05], "C18–Ni(s)": [2.06]}, "own_bonds_Å": {"C2–C5": 1.43, "Ni1–C7": 2.08, "C5–C7": 1.43, "C10–C12": 1.42, "Ni1–C14": 2.16, "C12–C14": 1.46, "Ni1–C16": 2.2, "C14–C16": 1.43, "C10–C18": 1.47, "C16–C18": 1.45}, "bader_charge_e": -0.31, "bader_charges_e": {"Ni1": 0.19, "C2": -0.23, "C5": -0.09, "C7": -0.13, "C10": -0.12, "C12": -0.13, "C14": -0.11, "C16": -0.11, "C18": -0.14}, "work_function_eV": {"the_layer_alone": 5.83, "with_it": 4.65}, "wavenumbers_cm-1": "84 110 121 149 163 181 187 218 249 255 289 305 319 335 442 472 576 586 690 699 735 748 762 773 788 846 868 883 938 952 976 981 992 1005 1017 1042 1083 1181 1208 1239 1277 1310 1348 1358 1387 1401 1457 2896 3016 3019 3023 3054 3082 3106 3121 3131 3137", "to_the_nearest_spectators_Å": ["H11–Cl(l) 2.39", "H3–Cl(l) 2.53", "H9–Cl(l) 2.67"], "structure_Å": "Ni1 0.00 0.00 0.63; C2 -0.02 -3.73 1.46; H3 -0.97 -4.10 1.88; H4 0.80 -4.45 1.56; C5 0.34 -2.38 1.79; H6 1.40 -2.21 2.02; C7 -0.60 -1.35 2.10; H8 -0.40 -0.78 3.00; H9 -1.66 -1.62 2.00; C10 1.77 2.98 1.75; H11 2.34 3.90 1.86; C12 0.38 2.83 2.01; H13 -0.29 3.62 2.36; C14 0.12 1.42 2.26; H15 -0.77 1.10 2.79; C16 1.37 0.72 2.19; H17 1.60 -0.23 2.66; C18 2.41 1.65 1.81; H19 3.42 1.56 2.23; Ni(s) -0.63 -0.62 -1.84; Ni(s) 1.04 1.24 -1.48; Si(s) -1.11 1.67 -0.68; Si(s) 1.63 -0.94 -0.76; Ni(s) 0.04 -2.58 -0.29; Ni(s) 0.49 3.26 0.01; Ni(s) 2.97 0.78 0.03; Cl(l) 2.92 6.14 1.29; Cl(l) -3.42 -3.53 1.65; Cl(l) -3.83 -0.14 1.52"}, "doubts": ["Some of these results are doubtful; see the notes after them."], "notes_on_the_results": {"doubts": ["Ni(CH2CHCH2)(Cp)* on the clean face has a ring that lies on the slab, and holds its Ni by only one carbon, so it's well on the way to splitting."]}, "run_times": ["a search for a fragment's layers with the learned potential PET-MAD (86 atoms): 2,637 s on 16 vCPUs (AMD EPYC).", "anneals by molecular dynamics, and relaxations with a learned potential, and not DFT (76 atoms): 94 s on one shared H100.", "relaxations with a learned potential, and not DFT, 2 runs (76 to 95 atoms): 1 to 2 s each on one shared H100.", "rev-vdW-DF2 relaxation of a slab in our DFT code, 11 runs (76 to 95 atoms): 39 to 549 s each on 16 vCPUs (AMD EPYC, Intel Xeon).", "rev-vdW-DF2 single point on a slab in our DFT code, with a search for lower electronic states, 6 runs (76 to 95 atoms): 23 to 863 s each on 16 vCPUs (AMD EPYC, Intel Xeon).", "a search for a fragment's poses with the learned potential PET-MAD (91 atoms): 1,487 s on 16 vCPUs (AMD EPYC).", "a search for a fragment's poses among spectators with the learned potential PET-MAD (95 atoms): 1,187 s on 16 vCPUs (AMD EPYC).", "r²SCAN+rVV10 single point on a slab in our DFT code, with a search for lower electronic states, 3 runs (76 to 95 atoms): 179 to 273 s each on 16 vCPUs (AMD EPYC, Intel Xeon).", "optB88-vdW single point on a slab in our DFT code, with a search for lower electronic states, 3 runs (76 to 95 atoms): 45 to 117 s each on 16 vCPUs (AMD EPYC, Intel Xeon).", "RPBE single point on a slab in our DFT code, with a search for lower electronic states, 3 runs (76 to 95 atoms): 42 to 59 s each on 16 vCPUs (AMD EPYC, Intel Xeon).", "rev-vdW-DF2 force constants of an adsorbate by finite differences in our DFT code, 4 runs (95 atoms): 387 to 1,237 s each on 16 vCPUs (AMD EPYC, Intel Xeon).", "rev-vdW-DF2 relaxation with a molecule's height held in our DFT code, with the learned potential PET-MAD choosing the steps, 2 runs (95 atoms): 376 to 678 s each on 16 vCPUs (AMD EPYC, Intel Xeon)."]}